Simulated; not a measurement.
{"formula": "K2PrBr5", "space_group": "Pnma", "property": "effective masses", "method": {"name": "r²SCAN+rVV10 without spin–orbit coupling or phonons, as the bare bands' conductivity masses, averaged over each edge's carriers at 300 K", "program": "Our DFT code and BoltzTraP2 26.3.1"}, "notes": ["A carrier's mass is the harmonic mean over directions.", "The distance to the next band is the least at one k-point, among the states within 0.1 eV of the edge.", "Real 4f levels, which are left out, can lie within the gap, and then take the place of a band edge.", "Coordinates of k are in the reciprocal axes of the conventional cell.", "The remaining notes are on the crystal's structure and ground state.", "Pr is calculated as trivalent, with its 4f electrons held in the core, so their moment and levels are left out. Its PAW file is pslibrary's, regenerated with an added f projector that was set by agreement with VASP.", "The gap in r²SCAN+rVV10 is usually too narrow, but the 4f levels that are left out, above all Pr's and Tb's, can really lie inside a wide gap, and make the real one narrower still."], "caution": "Some of these results are doubtful; see the notes after them.", "values": {"electron_mass_mₑ": 2.6, "electron_masses_by_direction_mₑ": {"along a": 1.5, "along b": 3.0, "along c": 5.7}, "electron_density_of_states_mass_mₑ": 3.8, "effective_density_of_conduction_states_at_300_K_per_cm3": 1.9e+20, "conduction_bottom_at": "zone-boundary point k = (0, 0, 0.5)", "distance_to_the_next_conduction_band_eV": 0.0, "hole_mass_mₑ": 5.3, "hole_masses_by_direction_mₑ": {"along a": 2.2, "along c": 14, "along b": 19}, "hole_density_of_states_mass_mₑ": 8.4, "effective_density_of_valence_states_at_300_K_per_cm3": 6.1e+20, "valence_top_at": "Γ", "distance_to_the_next_valence_band_eV": 0.0}, "structure": {"cell": {"a": 13.174, "b": 9.166, "c": 8.355}, "sites": [["K", "8d", 0.172, 0.0054, 0.0572], ["Pr", "4c", 0.0074, 0.25, 0.5816], ["Br", "4c", 0.0053, 0.25, 0.9378], ["Br", "4c", 0.1855, 0.25, 0.3684], ["Br", "4c", 0.2886, 0.25, 0.8345], ["Br", "8d", 0.0787, 0.5464, 0.6721]], "relaxed_in": "r²SCAN+rVV10", "starting_structure": "a calculated one from the Materials Project"}, "ground_state": {"method": "r²SCAN+rVV10", "program": "our DFT code", "energy_above_hull_meV_per_atom": 0, "magnetic_order_without_4f_moments": "none"}, "notes_on_the_results": {"notes": ["Two bands meet at the conduction bottom."], "on_the_method": {"known_error": "We have no test on bands as narrow as its holes', whose masses depend strongly on the functional, and whose real carriers often hop as small polarons."}}, "run_times": {"this_property": ["Our DFT code, r²SCAN+rVV10 single point with band energies, 6 runs (32 atoms, 12 k-points): from 22 s (bands at 16 k-points) to 1.9 min (bands at 320 k-points) on 16 vCPUs (AMD EPYC), summing to 7.3 min.", "BoltzTraP2, band interpolation and Boltzmann transport (32 atoms, 24 bands, 378 irreducible k-points): 16 s on 4 vCPUs (AMD EPYC).", "Together these used 2.0 vCPU-hours."]}}